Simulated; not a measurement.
{"formula": "RbTlGeI4", "space_group": "I4mm", "property": "spin–orbit splittings at the band edges", "method": {"name": "r²SCAN with spin–orbit coupling", "program": "dft", "known_error": "In our tests on 11 semiconductors with no atom heavier than tellurium, r²SCAN's split-off energies were typically 5% under the measured ones (in Carrier and Wei, arXiv:cond-mat/0403409), while its gaps are usually too narrow, and its spin splittings have had only one test against measurement (Sakano et al., arXiv:1205.3005)."}, "notes": ["The bands, and so the gap, were made self-consistent with spin–orbit coupling, with no atom moved.", "Coordinates of k are in the reciprocal axes of the conventional cell.", "The remaining notes are on the crystal's structure and ground state.", "Without spin–orbit coupling, the gap in r²SCAN+rVV10 of a halide of Tl or Pb is typically about 10% too narrow.", "With spin–orbit coupling a gap in r²SCAN+rVV10 is usually too narrow, so it needn't be nearer the real one than the gap without."], "values": {"r²SCAN_gap_without_the_coupling_eV": 0.89, "r²SCAN_gap_with_the_coupling_eV": 0.77, "valence_top_at": "zone-boundary point k = (0.5, 0.5, 0.5)", "conduction_bottom_at": "zone-boundary point k = (0.5, 0.5, 0)", "valence_spin_splitting_meV": 0, "conduction_spin_splitting_meV": 0, "conduction_spin_splitting_coefficient_α_eV_Å": 0.19}, "structure": {"cell": {"a": 5.752, "c": 17.808}, "sites": [["Rb", "2a", 0, 0, 0], ["Tl", "2a", 0, 0, 0.2759], ["Ge", "2a", 0, 0, 0.6421], ["I", "2a", 0, 0, 0.463], ["I", "2a", 0, 0, 0.8023], ["I", "4b", 0, 0.5, 0.1385]], "relaxed_in": "r²SCAN+rVV10", "starting_structure": "a calculated one from the Alexandria database"}, "ground_state": {"method": "r²SCAN+rVV10", "program": "dft", "energy_above_hull_meV_per_atom": 62, "magnetic_order": "none"}, "notes_on_the_results": {"notes": ["Without the coupling, neither edge is a threefold level that lies clear of the other bands, so no split-off energy is given.", "Spins at the valence edge: the band's two branches lie within 1 meV of each other. The edge is a valley away from the k-points at which time reversal makes them meet, so it has no linear coefficient. Of such points the band comes nearest to the edge at the zone-boundary point k = (0.5, 0.5, 0), 8.5 meV lower, near which its branches part by 2αk, with α of 0.44 eV Å along [1 1 0] and next to nothing across it.", "Spins at the conduction edge: the band's two branches lie within 1 meV of each other. Near the zone-boundary point k = (0.5, 0.5, 0) they part by 2αk, with a linear coefficient α of 0.19 eV Å along [1 1 0], 0.13 along [1 −1 0], and next to nothing at right angles to both. The spins turn the opposite way to k as k goes round the point, in Dresselhaus's pattern. Their component along any one axis makes up at most 67% of their squared length, with each direction of k weighted by its splitting squared. The points that are equivalent to it, or nearly, have other axes, and over them all the share is 50%. Rashba's pattern makes up 3% of the spins' squared length, with the same weights."]}, "run_times": {"this_property": ["r²SCAN single point, 2 runs (7 atoms): 11 s (32 k-points) and 17 s (147 k-points) on 4 vCPUs (Intel Xeon).", "r²SCAN single point with band energies, 2 runs (7 atoms, 32 k-points): 18 s (bands at 18 k-points) and 19 s (bands at 40 k-points) on 4 vCPUs (Intel Xeon).", "r²SCAN+SOC single point with band energies (7 atoms, 32 k-points, with a search for the band edges over many further k-points): 46 s on 16 vCPUs (Intel Xeon).", "Together these used 17 vCPU-minutes."]}}